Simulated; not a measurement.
{"formula": "Ga2GeS", "space_group": "I-42d", "property": "effective masses", "method": {"name": "r²SCAN without spin–orbit coupling or phonons, as the bare bands' conductivity masses, averaged over each edge's carriers at 300 K", "program": "The DFT code and BoltzTraP2 26.3.1", "known_error": "In our tests against HSE06 with spin–orbit coupling, r²SCAN's mean masses were 8% off for the electrons of 12 semiconductors and 13% off for the holes of nine, which were mostly too light."}, "notes": ["A carrier's mass is the harmonic mean over directions.", "The distance to the next band is the least at one k-point, among the states within 0.1 eV of the edge.", "The remaining notes are on the crystal's structure and ground state.", "The gap in r²SCAN is typically 20 to 30% too narrow, by our tests."], "structure": {"cell": {"a": 5.581, "c": 11.332}, "sites": [["Ga", "8d", 0.2439, 0.25, 0.125], ["Ge", "4a", 0, 0, 0], ["S", "4b", 0, 0, 0.5]], "relaxed_in": "r²SCAN", "starting_structure": "a calculated one from the Alexandria database"}, "values": {"electron_mass_mₑ": 0.095, "electron_masses_by_direction_mₑ": {"in the ab plane": 0.097, "along c": 0.09}, "electron_density_of_states_mass_mₑ": 0.089, "effective_density_of_conduction_states_at_300_K_per_cm3": 6.7e+17, "conduction_bottom_at": "Γ", "distance_to_the_next_conduction_band_eV": 0.76, "hole_mass_mₑ": 0.75, "hole_masses_by_direction_mₑ": {"in the ab plane": 0.77, "along c": 0.71}, "hole_density_of_states_mass_mₑ": 1.8, "effective_density_of_valence_states_at_300_K_per_cm3": 6.3e+19, "valence_top_at": "Γ", "distance_to_the_next_valence_band_eV": 0.0}, "ground_state": {"method": "r²SCAN", "program": "dft", "energy_above_hull_meV_per_atom": 11, "magnetic_order": "none"}, "run_times": {"this_property": ["r²SCAN single point with band energies (8 atoms, 75 k-points, bands at 38 k-points): 19 s on 4 vCPUs (Intel Xeon).", "r²SCAN single point with band energies, 5 runs (8 atoms, 75 k-points): from 12 s (bands at 257 k-points) to 20 s (bands at 250 k-points) on 16 vCPUs (AMD EPYC), summing to 73 s.", "BoltzTraP2, band interpolation and Boltzmann transport (8 atoms, 5 bands, 710 irreducible k-points): 16 s on 4 vCPUs (AMD EPYC).", "Together these used 22 vCPU-minutes."]}}